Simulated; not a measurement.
{"title": "Si₂H₆(g) → SiH₃* + SiH₃*, at an adatom and the nearest rest atom (bare Si and bare Si) on Si(111)-2×2 with adatoms", "sort": "dissociative adsorption", "process": "epitaxy on Si from the vapour, or its doping, pretreatment or contamination", "equation": "Si₂H₆(g) → SiH₃* + SiH₃*", "surface": "Si(111)-2×2 with adatoms: one adatom over a second-layer atom (the T4 site) and one rest atom in each 2×2 unit, as a model of the clean face's larger reconstruction. It is clean. The site is an adatom and the nearest rest atom (Si and Si), which are bare. In the equation, * marks a group on the surface.", "molecules": ["disilane"], "series": [{"series": "dissociative adsorption, as the reaction changes (crystal: Si; face: (111)-2×2 with adatoms; cover of the other sites: none; at an adatom and the nearest rest atom (bare Si and bare Si))", "what_changes": "the reaction", "here": "Si₂H₆(g) → SiH₃* + SiH₃*"}, {"series": "dissociative adsorption, as the crystal changes (reaction: Si₂H₆(g) → SiH₃* + SiH₃*; face: (111)-2×2 with adatoms; cover of the other sites: none; site: an adatom and the nearest rest atom)", "what_changes": "the crystal", "here": "Si, at an adatom and the nearest rest atom (bare Si and bare Si)"}], "method": {"slab": "The slab has 8 atomic layers, and was built at the bulk's r²SCAN+rVV10 lattice constants. Its lowest two layers are held, as is the underside's ending of H. The top's reconstruction and cover were chosen, and weren't tested against others. For this record DFT relaxed all but the 36 held atoms of the slab's 111 (Si₉₉H₁₂), in a periodic cell of 13.31 by 13.31 Å at 60° (1.54 nm²) that is 30 Å high.", "dft": "Plane-wave PAW DFT in our DFT code, with a cutoff of 510 eV (around which the plane waves fade out), a 2×2 mesh of k-points shifted from Γ by 0.5 and 0.5 of a step, Gaussian smearing of 0.02 eV and a dipole correction. Each gas is one molecule in a box, at the same cutoff. Structures were converged on r²SCAN+rVV10's own forces, to 0.03 eV/Å unless a doubt says otherwise, by our optimiser, in which a learned potential only chooses the next point. Each energy is then a single point with a search for lower electronic states, magnetic ones included. The values in HSE06-D3(BJ), rev-vdW-DF2 and RPBE are such single points on r²SCAN+rVV10's structures, and not those methods' own minima or saddles. RPBE has no dispersion term, so can put a state that dispersion binds, as it does a large adsorbed molecule, far too high.", "search": "Paths were searched with the potential PET-MAD (PET-MAD-S 1.6, learned from r²SCAN without spin), with D3(BJ) added. From 4 choices of reacting atoms it relaxed 105 poses with the bonds half made, tried to climb from 19 of them to saddles, and drove the bonds from 10 other starts, and found 7 paths, repeats included. The choices were of these sorts: SiH₃ goes to the Si adatom and SiH₃ to the Si rest atom; SiH₃ goes to the Si rest atom and SiH₃ to the Si adatom. 2 of the lowest paths were then tried in DFT. The record gives one that runs downhill from the gas if there is one, and otherwise the lowest, preferring those without side reactions. Each saddle has a negative curvature in DFT, and was followed down on both sides. A lower path, or another reaction altogether, may exist. Any barrier between the gas and the path's start wasn't searched for in DFT.", "zero_point_terms": "They are harmonic, from the vibrations of 19 atoms at and around the reacting bonds, with all the others held. Each is for r²SCAN+rVV10's own states, and needn't suit a method whose value is between others.", "warnings": "The optimiser's points go through the program's interface for dynamics, which can warn of a trajectory's energy whenever the search jumps to an unrelated structure. A real change of electronic state at a given structure shows against its single point, and is then listed as a doubt."}, "known_errors": ["This sort of step missed our check against measurements. Against 3 measured activation energies of hydrides' and HCl's sticking on Si(001) and Ge(001), with zero-point terms added and the lowest of our mechanisms for each, r²SCAN+rVV10 was off by 0.33 eV on average (98% of their mean size), and too low in each. On the same structures the error was 0.26 eV (77%) in HSE06-D3(BJ), 0.21 eV (62%) in rev-vdW-DF2, 0.19 eV (57%) in RPBE. An apparent activation energy of sticking is only a rough measure of the saddle's energy from the gas.", "In 94 random steps of this kind, a second search with two to four times the tries found a path more than 0.1 eV lower, or one with no barrier, in 6, where barriers averaged 1.0 eV. Six slower ones hadn't ended, and neither search can find a mechanism that wasn't among its routes.", "On our structures, mostly of non-metals, VASP's single points repeated 133 of r²SCAN+rVV10's barriers to 0.008 eV on average (1% of their mean size), and 159 reaction energies to 0.012 eV (1%). A finer k-mesh moved such values by under 0.01 eV on average (under 1%), and by 0.17 eV at most.", "Energies are electronic ones, extrapolated to no smearing, with no zero-point, thermal or entropy terms and no spin–orbit coupling. They hold for this slab and coverage, and the slab's size wasn't varied for this case."], "reacting_bonds": {"site_and_mechanism": "SiH₃ goes to the Si adatom and SiH₃ to the Si rest atom", "bonds_to_form": ["Si112–Si110", "Si113–Si3"], "bonds_to_break": ["Si112–Si113"], "bonds_free_to_break_or_stay": ["Si110–Si4"]}, "outcome": "One saddle was found on the path.", "values": [{"quantity": "barrier", "definition": "The energy of the saddle less that of the path's start.", "eV": {"r²SCAN+rVV10": 0.47, "HSE06-D3(BJ)": 0.48, "rev-vdW-DF2": 0.52, "RPBE": 0.51}, "agreement": "The slab's 3 methods with dispersion span 0.05 eV, or 11% of r²SCAN+rVV10's value.", "zero_point_term_to_add_eV": {"r²SCAN+rVV10": -0.02}}, {"quantity": "saddle's energy from the gas", "definition": "The energy of the saddle less that of the reactants apart. It's negative where the saddle lies below the gas's level.", "eV": {"r²SCAN+rVV10": 0.11, "HSE06-D3(BJ)": -0.06, "rev-vdW-DF2": 0.12, "RPBE": 0.71}, "agreement": "The slab's 3 methods with dispersion disagree on the sign, and span 0.18 eV, or 164% of r²SCAN+rVV10's value. RPBE, without dispersion, has the same sign as r²SCAN+rVV10.", "zero_point_term_to_add_eV": {"r²SCAN+rVV10": -0.01}}, {"quantity": "reverse barrier", "definition": "The energy of the saddle less that of the path's end.", "eV": {"r²SCAN+rVV10": 2.27, "HSE06-D3(BJ)": 2.38, "rev-vdW-DF2": 2.1, "RPBE": 2.19}, "agreement": "The slab's 3 methods with dispersion span 0.28 eV, or 12% of r²SCAN+rVV10's value.", "zero_point_term_to_add_eV": {"r²SCAN+rVV10": -0.06}}, {"quantity": "largest rise", "definition": "Each method's own largest rise from one state to a later one, between the reactants and the products, among the states that it calculated. In r²SCAN+rVV10 it's from the path's start to the saddle.", "eV": {"r²SCAN+rVV10": 0.47, "HSE06-D3(BJ)": 0.48, "rev-vdW-DF2": 0.52, "RPBE": 0.71}, "agreement": "The slab's 3 methods with dispersion span 0.05 eV, or 11% of r²SCAN+rVV10's value.", "zero_point_term_to_add_eV": {"r²SCAN+rVV10": -0.02}}, {"quantity": "adsorption energy", "definition": "The energy of the path's start less that of the reactants apart. It's negative where the gas binds, before it reacts. Only places near the reacting sites were searched.", "eV": {"r²SCAN+rVV10": -0.36, "HSE06-D3(BJ)": -0.54, "rev-vdW-DF2": -0.39, "RPBE": 0.19}, "agreement": "The slab's 3 methods with dispersion agree on the sign, and span 0.18 eV, or 50% of r²SCAN+rVV10's value. RPBE, without dispersion, has the opposite sign to r²SCAN+rVV10.", "zero_point_term_to_add_eV": {"r²SCAN+rVV10": 0.01}}, {"quantity": "reaction energy", "definition": "The energy of the path's end less that of the reactants apart. It's negative where the step releases energy. The product is the minimum in which this path ends, and may not be the lowest.", "eV": {"r²SCAN+rVV10": -2.16, "HSE06-D3(BJ)": -2.44, "rev-vdW-DF2": -1.97, "RPBE": -1.48}, "agreement": "The slab's 3 methods with dispersion agree on the sign, and span 0.47 eV, or 22% of r²SCAN+rVV10's value. RPBE, without dispersion, has the same sign as r²SCAN+rVV10.", "zero_point_term_to_add_eV": {"r²SCAN+rVV10": 0.05}}], "rate_constants": {"about": "log₁₀ of rates in s⁻¹ over one saddle at one site, by harmonic transition-state theory. Each takes its method's energies, and r²SCAN+rVV10's quantum vibrations of the atoms that the zero-point terms cover, with those under 50 cm⁻¹ raised to that. The spread is that of the methods with dispersion. It isn't the whole error, since tunnelling, other paths, anharmonic motion and the other atoms' entropy are left out. None is given where a barrier is too low for the theory, or from a molecule that the method binds by under 3kT. They haven't been checked against measurements, and aren't rates of growth or etching.", "tables": [{"of": "From the gas over the saddle. It's for a free site and an ideal gas at 1 Torr, and holds while adsorbed molecules mostly desorb again. None is given where they would mostly fill the site.", "rates": [{"celsius": 400, "log10_per_second": {"r²SCAN+rVV10": 0.8, "HSE06-D3(BJ)": 2.1, "rev-vdW-DF2": 0.7, "RPBE": -3.6}, "spread_in_decades": 1.4}, {"celsius": 600, "log10_per_second": {"r²SCAN+rVV10": 1.2, "HSE06-D3(BJ)": 2.2, "rev-vdW-DF2": 1.1, "RPBE": -2.2}, "spread_in_decades": 1.1}, {"celsius": 800, "log10_per_second": {"r²SCAN+rVV10": 1.5, "HSE06-D3(BJ)": 2.3, "rev-vdW-DF2": 1.4, "RPBE": -1.3}, "spread_in_decades": 0.9}, {"celsius": 1000, "log10_per_second": {"r²SCAN+rVV10": 1.7, "HSE06-D3(BJ)": 2.4, "rev-vdW-DF2": 1.6, "RPBE": -0.7}, "spread_in_decades": 0.8}]}, {"of": "From the path's start over the saddle. The molecule can desorb instead, so this doesn't rank gases by how readily they react.", "rates": [{"celsius": 400, "log10_per_second": {"r²SCAN+rVV10": 8.0, "HSE06-D3(BJ)": 7.9, "rev-vdW-DF2": 7.6, "RPBE": null}, "spread_in_decades": 0.4}, {"celsius": 600, "log10_per_second": {"r²SCAN+rVV10": 8.8, "HSE06-D3(BJ)": 8.7, "rev-vdW-DF2": 8.5, "RPBE": null}, "spread_in_decades": 0.3}, {"celsius": 800, "log10_per_second": {"r²SCAN+rVV10": 9.2, "HSE06-D3(BJ)": 9.2, "rev-vdW-DF2": 9.0, "RPBE": null}, "spread_in_decades": 0.2}, {"celsius": 1000, "log10_per_second": {"r²SCAN+rVV10": 9.6, "HSE06-D3(BJ)": 9.5, "rev-vdW-DF2": 9.4, "RPBE": null}, "spread_in_decades": 0.2}]}, {"of": "Backwards from the path's end over the saddle.", "rates": [{"celsius": 400, "log10_per_second": {"r²SCAN+rVV10": -4.4, "HSE06-D3(BJ)": -5.2, "rev-vdW-DF2": -3.1, "RPBE": -3.7}, "spread_in_decades": 2.1}, {"celsius": 600, "log10_per_second": {"r²SCAN+rVV10": -0.5, "HSE06-D3(BJ)": -1.1, "rev-vdW-DF2": 0.5, "RPBE": 0.0}, "spread_in_decades": 1.6}, {"celsius": 800, "log10_per_second": {"r²SCAN+rVV10": 1.9, "HSE06-D3(BJ)": 1.4, "rev-vdW-DF2": 2.7, "RPBE": 2.3}, "spread_in_decades": 1.3}, {"celsius": 1000, "log10_per_second": {"r²SCAN+rVV10": 3.5, "HSE06-D3(BJ)": 3.1, "rev-vdW-DF2": 4.3, "RPBE": 3.9}, "spread_in_decades": 1.2}]}]}, "notes": ["HSE06-D3(BJ)'s values are less sure, since the program warned of the saddle (dispersion reference change)."], "states": {"about": "All of these are r²SCAN+rVV10's, unless a key names another method. An atom's number is its place in the cell, and a bonded neighbour is any atom within about 1.3 times the sum of the covalent radii, which at a saddle can be a mere contact. Energies count from the surface before the step, with any arriving gas far away. An imaginary wavenumber is from DFT's curvature along a direction that the optimiser's model gave, so its size is a lower limit. Stiff vibrations are the harmonic ones above 1300 cm⁻¹, of the atoms around the reacting bonds alone. Bader's charges are left out where their basins were doubtful, and on a slab with covalent bonds between like atoms, where their signs can mislead. Löwdin's are on another scale, and are too positive by the electrons that their orbitals miss, as their mean shows. A slab's gap and edges are those of the whole thin slab at its k-points, surface states and underside included, so they aren't the material's own. Those points omit Γ, so they can overstate even the slab's gap, and serve only to compare states. Where a molecule has no bound empty level, its LUMO is a state of its box. The dipole is the whole cell's, and is positive where its positive end is on top.", "in_order": [{"state": "the surface before the step", "is": "a minimum", "lengths_Å": {"Si110–Si4": 2.47}, "bonded_neighbours_Å": {"Si3": "Si15 2.35, Si17 2.35, Si14 2.35", "Si4": "Si16 2.39, Si13 2.40, Si18 2.40, Si110 2.47", "Si110": "Si16 2.40, Si2 2.46, Si4 2.47, Si6 2.47"}, "loewdin_charges_e": {"Si3": -0.18, "Si4": 0.07, "Si110": 0.15, "mean of all atoms": 0.04}, "gap_eV": {"r²SCAN+rVV10": 0.8, "HSE06-D3(BJ)": 1.12}, "band_edges_from_the_vacuum_eV": {"r²SCAN+rVV10": {"highest_filled": -5.12, "lowest_empty": -4.32}, "HSE06-D3(BJ)": {"highest_filled": -5.25, "lowest_empty": -4.12}}, "dipole_e_Å": -0.23}, {"state": "the arriving gas", "is": "a molecule of Si₂H₆", "lengths_Å": {"Si112–Si113": 2.34}, "stiff_vibrations_per_cm": [2209, 2214, 2215, 2216, 2224, 2225], "bonded_neighbours_Å": {"Si112": "H117 1.48, H118 1.48, H119 1.48, Si113 2.34", "Si113": "H116 1.48, H115 1.48, H114 1.48, Si112 2.34"}, "loewdin_charges_e": {"Si112": 0.4, "Si113": 0.4, "mean of all atoms": 0.05}, "homo_lumo_gap_eV": {"r²SCAN+rVV10": 7.19, "HSE06-D3(BJ)": 7.45}}, {"state": "the path's start", "is": "a minimum", "energy_eV": -0.36, "lengths_Å": {"Si112–Si110": 4.48, "Si113–Si3": 4.89, "Si112–Si113": 2.34, "Si110–Si4": 2.47}, "stiff_vibrations_per_cm": [2170, 2198, 2206, 2208, 2216, 2222], "bonded_neighbours_Å": {"Si3": "Si14 2.35, Si15 2.35, Si17 2.36", "Si4": "Si16 2.39, Si18 2.40, Si13 2.40, Si110 2.47", "Si110": "Si16 2.40, Si6 2.47, Si4 2.47, Si2 2.47", "Si112": "H118 1.48, H117 1.48, H119 1.49, Si113 2.34", "Si113": "H114 1.49, H116 1.49, H115 1.49, Si112 2.34"}, "loewdin_charges_e": {"Si3": -0.18, "Si4": 0.07, "Si110": 0.14, "Si112": 0.4, "Si113": 0.37, "mean of all atoms": 0.04}, "gap_eV": {"r²SCAN+rVV10": 0.78, "HSE06-D3(BJ)": 1.1}, "dipole_e_Å": -0.17}, {"state": "the saddle", "is": "a saddle", "energy_eV": 0.11, "lengths_Å": {"Si112–Si110": 2.86, "Si113–Si3": 2.86, "Si112–Si113": 2.49, "Si110–Si4": 2.48}, "angles_deg": {"Si113–Si112–Si110": 74, "Si4–Si110–Si112": 137, "Si112–Si113–Si3": 153}, "imaginary_wavenumber_per_cm": 185, "stiff_vibrations_per_cm": [2094, 2118, 2156, 2174, 2188, 2225], "bonded_neighbours_Å": {"Si3": "Si17 2.35, Si14 2.35, Si15 2.35, Si113 2.86", "Si4": "Si16 2.38, Si13 2.41, Si18 2.41, Si110 2.48", "Si110": "Si2 2.48, Si6 2.48, Si4 2.48, Si16 2.48, Si112 2.86", "Si112": "H118 1.49, H117 1.49, H119 1.50, Si113 2.49, Si110 2.86", "Si113": "H114 1.48, H116 1.49, H115 1.49, Si112 2.49, Si3 2.86"}, "loewdin_charges_e": {"Si3": -0.1, "Si4": 0.05, "Si110": 0.15, "Si112": 0.29, "Si113": 0.39, "mean of all atoms": 0.04}, "gap_eV": {"r²SCAN+rVV10": 0.76, "HSE06-D3(BJ)": 1.08}, "dipole_e_Å": -0.23}, {"state": "the path's end", "is": "a minimum", "energy_eV": -2.16, "lengths_Å": {"Si112–Si110": 2.35, "Si113–Si3": 2.35, "Si112–Si113": 4.67, "Si110–Si4": 2.47}, "stiff_vibrations_per_cm": [2191, 2201, 2203, 2203, 2215, 2216], "bonded_neighbours_Å": {"Si3": "Si15 2.34, Si17 2.34, Si14 2.34, Si113 2.35", "Si4": "Si16 2.36, Si13 2.42, Si18 2.42, Si110 2.47", "Si110": "Si112 2.35, Si2 2.47, Si6 2.47, Si4 2.47, Si16 2.69", "Si112": "H118 1.49, H117 1.49, H119 1.49, Si110 2.35", "Si113": "H116 1.49, H115 1.49, H114 1.49, Si3 2.35"}, "loewdin_charges_e": {"Si3": 0.01, "Si4": 0.02, "Si110": 0.09, "Si112": 0.41, "Si113": 0.4, "mean of all atoms": 0.04}, "gap_eV": {"r²SCAN+rVV10": 0.71, "HSE06-D3(BJ)": 1.02}, "dipole_e_Å": -0.1}]}, "structures": {"about": "Positions in Å of the reacting groups and the atoms that hold them, with the vacuum along +z. The slab is periodic in its plane, so two bonded atoms may be printed a cell apart. The minima and saddles are r²SCAN+rVV10's.", "the path's start": "Si2 8.93 0.10 17.57; Si3 5.55 1.93 18.17; Si4 12.09 1.93 17.58; Si6 8.93 3.75 17.57; Si13 13.24 -0.12 17.06; Si14 6.58 0.13 17.06; Si15 3.47 1.93 17.06; Si16 9.98 1.93 16.45; Si17 6.58 3.72 17.05; Si18 13.24 3.97 17.06; Si110 9.98 1.93 18.85; Si112 9.79 5.27 21.82; Si113 7.66 5.41 20.87; H114 6.77 6.26 21.70; H115 7.75 6.04 19.52; H116 7.04 4.07 20.71; H117 10.62 4.24 21.14; H118 10.48 6.59 21.73; H119 9.66 4.90 23.26", "the saddle": "Si2 8.95 0.11 17.59; Si3 5.56 1.92 18.00; Si4 12.06 1.92 17.64; Si6 8.95 3.74 17.59; Si13 13.22 -0.11 17.07; Si14 6.62 0.08 17.01; Si15 3.41 1.93 17.05; Si16 10.00 1.93 16.46; Si17 6.62 3.77 17.01; Si18 13.22 3.96 17.07; Si110 9.95 1.92 18.94; Si112 9.21 1.93 21.70; Si113 7.07 1.92 20.42; H114 5.99 1.92 21.44; H115 7.29 3.26 19.80; H116 7.29 0.58 19.80; H117 10.08 0.72 21.71; H118 10.05 3.15 21.72; H119 8.52 1.92 23.03", "the path's end": "Si2 9.01 0.18 17.64; Si3 5.55 1.92 17.77; Si4 11.99 1.92 17.64; Si6 9.01 3.67 17.64; Si13 13.20 -0.09 17.08; Si14 6.69 0.02 17.02; Si15 3.34 1.92 17.00; Si16 9.99 1.92 16.39; Si17 6.68 3.82 17.02; Si18 13.20 3.94 17.08; Si110 9.99 1.92 19.08; Si112 10.05 1.92 21.43; Si113 5.57 1.93 20.12; H114 4.18 1.92 20.65; H115 6.27 3.14 20.62; H116 6.28 0.72 20.62; H117 10.76 0.70 21.90; H118 10.79 3.13 21.90; H119 8.68 1.94 22.00"}, "run_times": ["relaxations with the learned potential PET-MAD and D3(BJ) (111 atoms): 31 s on 8 vCPUs (AMD EPYC).", "search for the step's paths with the learned potential PET-MAD and D3(BJ) (119 atoms): 2,483 s on 16 vCPUs (AMD EPYC).", "r²SCAN+rVV10 relaxation in our DFT code, with the learned potential PET-MAD choosing the steps, 4 runs (111 to 119 atoms): 46 to 165 s each on 16 vCPUs (AMD EPYC).", "r²SCAN+rVV10 single point in our DFT code, with a search for lower electronic states, 7 runs (111 to 119 atoms): 126 to 226 s each on 16 vCPUs (AMD EPYC).", "r²SCAN+rVV10 relaxation of a molecule in our DFT code, with the learned potential PET-MAD choosing the steps (8 atoms): 16 s on 8 vCPUs (AMD EPYC).", "r²SCAN+rVV10 single point of a molecule in our DFT code, with a search for lower electronic states (8 atoms): 25 s on 8 vCPUs (AMD EPYC).", "r²SCAN+rVV10 search for saddles and their ends in our DFT code, with the learned potential PET-MAD choosing the steps (119 atoms): 670 s on 16 vCPUs (AMD EPYC).", "rev-vdW-DF2 single point of a molecule in our DFT code, with a search for lower electronic states (8 atoms): 11 s on 8 vCPUs (AMD EPYC).", "RPBE single point of a molecule in our DFT code, with a search for lower electronic states (8 atoms): 6 s on 8 vCPUs (AMD EPYC).", "HSE06-D3(BJ) single point of a molecule in our DFT code, with a search for lower electronic states (8 atoms): 13 s on 8 vCPUs (AMD EPYC).", "rev-vdW-DF2 single point in our DFT code, with a search for lower electronic states (111 atoms): 88 s on 16 vCPUs (AMD EPYC).", "RPBE single point in our DFT code, with a search for lower electronic states (111 atoms): 73 s on 16 vCPUs (AMD EPYC).", "HSE06-D3(BJ) single point in our DFT code, with a search for lower electronic states (111 atoms): 20 s on one H200.", "rev-vdW-DF2 single points on 3 structures in our DFT code, with a search for lower electronic states (119 atoms): 276 s on 16 vCPUs (AMD EPYC).", "RPBE single points on 3 structures in our DFT code, with a search for lower electronic states (119 atoms): 229 s on 16 vCPUs (AMD EPYC).", "HSE06-D3(BJ) single points on 3 structures in our DFT code, with a search for lower electronic states (119 atoms): 50 s on one H200.", "r²SCAN+rVV10 force constants by finite differences in our DFT code, 4 runs (111 to 119 atoms): 560 to 1,080 s each on 16 vCPUs (AMD EPYC).", "r²SCAN+rVV10 force constants by finite differences in our DFT code (8 atoms): 80 s on 8 vCPUs (AMD EPYC)."]}